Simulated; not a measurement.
{"material": "HfO2 with Ce on 12.5% of the cation sites, as a (111) film at +2% biaxial strain", "series": ["HfO2 with n Ce on cation sites, in a cell of 32 formula units, as a (111) film at +2% strain: the number n changes", "Fluorite oxides with 4 Ce on cation sites, in a cell of 32 formula units, as a (111) film at +2% strain: the host changes", "HfO2 with 4 X on cation sites, in a cell of 32 formula units, as a (111) film at +2% strain: the element X changes", "HfO2 with 4 Ce on cation sites, in a cell of 32 formula units, as a (111) film: the strain changes"], "method": "Plane-wave PAW DFT in our DFT code, with static nuclei, in a neutral periodic cell of 32 formula units, Hf28Ce4O64. Structures were searched with the learned potential PET-MAD, which also proposed the steps, and relaxed on r²SCAN+rVV10's forces at the k-point (¼, ¼, ¼). Values in r²SCAN, PBEsol and LDA are each relaxed again in that functional, on its own lattice, and HSE06's are single points on the r²SCAN+rVV10 structures. Energies, gaps and charges are taken on four k-points that include Γ, after a search for lower electronic states, which also tries spin in the main method, and in the others if the gap is narrow. A gap is between the last filled and the first empty level there, a defect's included. The smooth cutoff is centred at 570 eV, or 510 eV in HSE06. The film is a bulk cell with no surfaces, whose plane is held at this strain from the same composition's stress-free polar phase (positive is tensile). It can stretch and shear out of that plane. The polar phase's long axis is a, its polar and spacer layers alternate along b, and its polar axis is c. Space groups are those of the pure oxides. The starting state was tested for a plateau by relaxing its atoms further, towards 0.001 eV/Å, and then its cell if they moved, and any fall of over 0.5 meV per formula unit was kept. The reversed states and any minimum on a route weren't tested so. The cations are in one fixed quasi-random arrangement. Coordinations are Hoppe's effective ones, with their weighted bond lengths. The dopants' and vacancies' sites aren't searched again in the reversed state, so it can differ in energy. Uniform reversal is a climbing elastic band on which the rows of anions along c are held in step, as is the ions' net shift along a and b. The atoms are otherwise free. A barrier is its top over the starting state. That top wasn't tested for a second unstable direction, so a lower way may lie beside it. The polarisation is half the charge that a reversal moves along c, by Berry phases. Those phases, and the images' and the reversed state's energies, are at (¼, ¼, ¼). The steepest slope is the field along c at which the band's own path would run downhill throughout. Nothing is relaxed in a field, so it only estimates the intrinsic coercive field. Real films switch by nuclei and moving walls, at lower fields. The free path holds no atoms, and its barrier depends on the cell's size. It was searched with PET-MAD, on which its way between the saddles rests. The other methods have only the saddle that is highest in the main one.", "known_errors": ["The checks against measurements give mean differences, for r²SCAN+rVV10 unless another method is named. Our marks were set beforehand. A value's is in brackets, and changes between compositions or stresses have to be within 50% of their size, with 80% going the right way.", "The polarisation by the tetragonal route, against spontaneous ones inferred from Y-doped HfO2 films: 12% off on 3 values (mark 20%). This met our marks.", "That polarisation, against √3 times the remanent one of (111) HfO2 films with Ce, Y or Zr: 2.1 times as large on 5 values (mark 20%); the changes are 46% off; 2 of 2 go the right way. This missed our marks. A remanent value counts only the part of a film that is polar and switches.", "The steepest slope of a uniform reversal's energy against its polarisation, on the route where it's least, against the coercive fields along c of (111) HfO2 films with Ce, Y or Zr: 7.7 times as large on 5 values (mark 50%). This missed our marks. Films switch by nuclei and moving walls.", "Barriers have no measured values. Other dopants weren't checked, nor the effects of vacancies or strain.", "VASP's r²SCAN+rVV10 differs by 4% on 22 barriers (of 74 meV per formula unit on average).", "In undoped crystals, on 24 barriers (of 106 meV per formula unit on average), the differences from the RPA are 5% for r²SCAN+rVV10, 7% for r²SCAN, 5% for PBEsol, 9% for LDA and 12% for HSE06.", "The free path is searched twice, the second time harder, and the lower sound one is kept. ", "Our DFT code warns that the Berry phases' mesh is coarse, but 2×2×4 k-points changed 15 polarisations by 0.3% at most.", "Another quasi-random arrangement of the dopants changed 48 uniform barriers by 11% on average, and 37 meV per formula unit at most."], "starting_state": {"r²SCAN+rVV10": {"a_b_c_A": [5.318, 5.118, 5.141], "angles_deg": [91.4, 91.4, 91.3], "volume_per_cation_site_A3": 34.95, "by_element": {"Ce": {"coordination": 6.7, "bond_A": 2.28, "bader_charge_e": 2.41}, "Hf": {"coordination": 6.6, "bond_A": 2.144, "bader_charge_e": 2.73}, "O": {"coordination": 3.3, "bond_A": 2.156, "bader_charge_e": -1.35}}, "mean_anion_shifts_from_fluorite_A": {"tetragonal_along_a": 0.352, "polar_along_c": 0.248, "antipolar_along_c": 0.258}, "mean_stress_in_the_plane_GPa": 6.7}, "gap_eV": {"r²SCAN+rVV10": 2.21, "HSE06": 3.75}}, "uniform_reversal": {"by the tetragonal structure": {"motion": "The threefold oxygens go back through their fluorite sites, and the same layers end polar.", "barrier_meV_per_formula_unit": {"r²SCAN+rVV10": 45.8, "r²SCAN": 43.4, "PBEsol": 40.0, "LDA": 38.6, "HSE06": 44.1}, "polarisation_uC_per_cm2": {"r²SCAN+rVV10": 43.5, "r²SCAN": 41.0, "PBEsol": 43.7, "LDA": 46.2}, "steepest_slope_as_a_field_there_and_back_MV_per_cm": {"r²SCAN+rVV10": [11.4, 12.1], "r²SCAN": [11.4, 10.8], "PBEsol": [10.9, 11.0], "LDA": [11.5, 10.5]}, "reversed_state's_energy_meV_per_formula_unit": {"r²SCAN+rVV10": -2.5, "r²SCAN": -2.4, "PBEsol": -2.4, "LDA": -2.8}, "r²SCAN+rVV10": {"band": "It began as a straight one by the undistorted tetragonal structure, since a band by way of the relaxed tetragonal minimum was higher.", "polarisation_normal_to_the_film_uC_per_cm2": 24.8, "anions'_mean_travel_against_the_cations_A": 0.496, "effective_charge_of_an_anion_over_that_travel_e": -1.92, "images": {"charge_switched_uC_per_cm2": [0.0, 6.1, 12.3, 18.5, 24.6, 30.9, 43.4, 43.0, 56.6, 67.2, 75.3, 81.0, 87.1], "energy_meV_per_formula_unit": [0.0, 5.9, 20.0, 34.5, 43.4, 45.6, 42.9, 38.4, 41.6, 34.5, 16.9, 3.3, -2.5], "largest_force_left_eV_per_A": 0.06}}, "top": {"r²SCAN+rVV10": {"a_b_c_A": [5.274, 5.127, 5.133], "angles_deg": [91.4, 92.0, 91.7], "volume_per_cation_site_A3": 34.65, "by_element": {"Ce": {"coordination": 7.2, "bond_A": 2.292, "bader_charge_e": 2.42}, "Hf": {"coordination": 6.2, "bond_A": 2.128, "bader_charge_e": 2.73}, "O": {"coordination": 3.1, "bond_A": 2.145, "bader_charge_e": -1.35}}, "mean_anion_shifts_from_fluorite_A": {"tetragonal_along_a": 0.3, "polar_along_c": 0.067, "antipolar_along_c": 0.073}, "mean_stress_in_the_plane_GPa": 3.3}, "gap_eV": {"r²SCAN+rVV10": 2.45, "HSE06": 3.96}}}, "with the layers changing roles": {"motion": "The spacer layers turn polar as the polar ones turn into spacers. Halfway is the Pbcn structure, or the tetragonal one where the antipolar shift vanishes.", "barrier_meV_per_formula_unit": {"r²SCAN+rVV10": 56.2, "r²SCAN": 33.6, "PBEsol": 54.9, "HSE06": 25.8}, "HSE06_along_the_band": {"about": "The r²SCAN+rVV10 top is image 8, where the start is 0. HSE06 was run on each inner image whose r²SCAN+rVV10 energy over the start is positive and exceeds 80% of HSE06's at that top, and its highest counts as its top. Its own path wasn't relaxed.", "energy_by_image_meV_per_formula_unit": {"2": 15.2, "3": 23.8, "4": 22.5, "5": 17.0, "6": 8.2, "7": 13.8, "8": 20.1, "9": 25.8, "10": 19.4}}, "another_way": "In r²SCAN+rVV10 this band keeps an antipolar shift halfway, as the Pbcn structure does. A second band to the same state, begun by the tetragonal structure, has a barrier of 46.3 meV per formula unit. So this route's other values aren't for the lowest way to that state.", "polarisation_uC_per_cm2": {"r²SCAN+rVV10": 44.0, "r²SCAN": 41.4, "PBEsol": 44.1, "LDA": 46.6}, "steepest_slope_as_a_field_there_and_back_MV_per_cm": {"r²SCAN+rVV10": [12.7, 11.9], "r²SCAN": [9.1, 8.5], "PBEsol": [12.5, 12.5]}, "reversed_state's_energy_meV_per_formula_unit": {"r²SCAN+rVV10": 6.4, "r²SCAN": 6.4, "PBEsol": 5.7, "LDA": 6.1}, "no_field": "In LDA the band takes another way, or is too irregular for one.", "antipolar_shift_near_halfway_A": {"r²SCAN+rVV10": 0.33, "r²SCAN": 0.34, "PBEsol": 0.33, "LDA": 0.02}, "r²SCAN+rVV10": {"polarisation_normal_to_the_film_uC_per_cm2": 25.0, "anions'_mean_travel_against_the_cations_A": 0.5, "effective_charge_of_an_anion_over_that_travel_e": -1.92, "images": {"charge_switched_uC_per_cm2": [0.0, 7.0, 14.6, 22.5, 29.8, 35.2, 42.7, 49.5, 54.5, 64.2, 73.0, 80.6, 87.9], "energy_meV_per_formula_unit": [0.0, 8.6, 28.9, 46.6, 54.5, 55.5, 54.5, 55.5, 56.2, 50.4, 34.0, 14.8, 6.4], "largest_force_left_eV_per_A": 0.03}}, "top": {"r²SCAN+rVV10": {"a_b_c_A": [5.505, 5.072, 5.216], "angles_deg": [91.0, 88.5, 89.7], "volume_per_cation_site_A3": 36.39, "by_element": {"Ce": {"coordination": 6.1, "bond_A": 2.252, "bader_charge_e": 2.43}, "Hf": {"coordination": 5.8, "bond_A": 2.096, "bader_charge_e": 2.74}, "O": {"coordination": 2.9, "bond_A": 2.11, "bader_charge_e": -1.35}}, "mean_anion_shifts_from_fluorite_A": {"tetragonal_along_a": 0.464, "polar_along_c": -0.068, "antipolar_along_c": 0.298}, "mean_stress_in_the_plane_GPa": 3.0}, "gap_eV": {"r²SCAN+rVV10": 2.39, "HSE06": 4.02}}}, "across the cation planes": {"motion": "The threefold oxygens go on through a plane of cations, by the Pbcm structure. That moves charge the opposite way to the other two routes.", "barrier_meV_per_formula_unit": {"r²SCAN+rVV10": 171.6, "r²SCAN": 183.1, "PBEsol": 172.0, "LDA": 172.4, "HSE06": 201.1}, "polarisation_uC_per_cm2": {"r²SCAN+rVV10": 74.7, "r²SCAN": 76.6, "PBEsol": 74.7, "LDA": 74.3}, "steepest_slope_as_a_field_there_and_back_MV_per_cm": {"r²SCAN+rVV10": [16.6, 16.7], "r²SCAN": [17.2, 17.2], "PBEsol": [17.0, 17.1], "LDA": [18.3, 18.4]}, "reversed_state's_energy_meV_per_formula_unit": {"r²SCAN+rVV10": -7.0, "r²SCAN": -6.9, "PBEsol": -6.7, "LDA": -7.5}, "r²SCAN+rVV10": {"polarisation_normal_to_the_film_uC_per_cm2": 42.5, "anions'_mean_travel_against_the_cations_A": 0.793, "effective_charge_of_an_anion_over_that_travel_e": -2.05, "images": {"charge_switched_uC_per_cm2": [0.0, 7.7, 18.3, 33.3, 51.9, 73.1, 94.8, 114.1, 129.7, 141.2, 149.4], "energy_meV_per_formula_unit": [0.0, 8.9, 38.9, 92.7, 148.1, 171.0, 148.0, 93.5, 37.1, 2.7, -7.0], "largest_force_left_eV_per_A": 0.07}}, "top": {"r²SCAN+rVV10": {"a_b_c_A": [5.353, 5.057, 5.075], "angles_deg": [92.9, 91.7, 91.5], "volume_per_cation_site_A3": 34.28, "by_element": {"Ce": {"coordination": 6.5, "bond_A": 2.287, "bader_charge_e": 2.4}, "Hf": {"coordination": 6.1, "bond_A": 2.127, "bader_charge_e": 2.72}, "O": {"coordination": 3.0, "bond_A": 2.129, "bader_charge_e": -1.34}}, "mean_anion_shifts_from_fluorite_A": {"tetragonal_along_a": 0.36, "polar_along_c": 0.629, "antipolar_along_c": 0.628}, "mean_stress_in_the_plane_GPa": 7.1}, "gap_eV": {"r²SCAN+rVV10": 2.11, "HSE06": 3.65}}}}, "easiest_uniform_route": {"r²SCAN+rVV10": "by the tetragonal structure or with the layers changing roles (within 2 meV)", "r²SCAN": "with the layers changing roles", "note": "r²SCAN+rVV10 counts the second band with the layers changing roles. The other methods have only the first bands."}, "lowest_free_path_found": {"search": "PET-MAD relaxed 14 paths, towards 3 reversed states. The one that was kept, by its r²SCAN+rVV10 top, began as the route across the cation planes, taken by single rows of oxygen. It has 8 high summits in PET-MAD, of which r²SCAN+rVV10 refined 2. No path began from the second, lower band with the layers changing roles, which might have led to a lower one.", "barrier_meV_per_formula_unit": {"r²SCAN+rVV10": 32.8, "r²SCAN": 34.3, "PBEsol": 29.9, "LDA": 30.9}, "r²SCAN+rVV10": {"barrier_eV_per_cell": 1.05, "barrier_over_the_lowest_uniform_one": 0.72, "rows_of_oxygen_at_the_top": {"under a fifth of the way": 4, "on their way": 4, "over four fifths of the way": 0}}, "top": {"r²SCAN+rVV10": {"a_b_c_A": [5.347, 5.078, 5.112], "angles_deg": [92.2, 91.4, 91.4], "volume_per_cation_site_A3": 34.66, "by_element": {"Ce": {"coordination": 6.6, "bond_A": 2.271, "bader_charge_e": 2.41}, "Hf": {"coordination": 6.7, "bond_A": 2.141, "bader_charge_e": 2.73}, "O": {"coordination": 3.3, "bond_A": 2.15, "bader_charge_e": -1.34}}, "mean_anion_shifts_from_fluorite_A": {"tetragonal_along_a": 0.345, "polar_along_c": 0.388, "antipolar_along_c": 0.398}, "mean_stress_in_the_plane_GPa": 4.6}, "gap_eV": {"r²SCAN+rVV10": 2.27, "HSE06": 3.82}}}, "changes": {"from": "HfO2 with Ce on 12.5% of the cation sites, as a (111) film at 0% biaxial strain", "the barrier to uniform reversal by the tetragonal structure, in meV per formula unit": {"r²SCAN+rVV10": -15.5, "r²SCAN": -18.6, "PBEsol": -14.3, "LDA": -11.7, "HSE06": -13.8, "methods_agree_on_the_sign": "yes"}, "the barrier to uniform reversal with the layers changing roles, in meV per formula unit": {"r²SCAN+rVV10": -19.5, "r²SCAN": -21.5, "PBEsol": -15.0, "HSE06": -22.9, "methods_agree_on_the_sign": "yes among these, but there is no value in LDA", "note": "The other case's record lists a doubt on this."}, "the barrier to uniform reversal across the cation planes, in meV per formula unit": {"r²SCAN+rVV10": 6.9, "r²SCAN": 6.5, "PBEsol": 5.4, "LDA": 6.4, "HSE06": 8.9, "methods_agree_on_the_sign": "yes"}, "the barrier on the lowest free path found, in meV per formula unit": {"r²SCAN+rVV10": -23.3, "r²SCAN": -21.3, "PBEsol": -19.5, "LDA": -15.1, "methods_agree_on_the_sign": "yes", "note": "The two paths lead to different reversed states, by different routes, which the methods can rank differently."}, "the polarisation that reverses by the tetragonal structure, in μC/cm²": {"r²SCAN+rVV10": -5.3, "r²SCAN": -5.8, "PBEsol": -5.0, "LDA": -4.4, "methods_agree_on_the_sign": "yes"}, "the polarisation that reverses across the cation planes, in μC/cm²": {"r²SCAN+rVV10": 3.5, "r²SCAN": 4.0, "PBEsol": 3.2, "LDA": 2.7, "methods_agree_on_the_sign": "yes"}}, "r²SCAN+rVV10_structure_at_the_top_by_the_tetragonal_structure": {"cell_A": [[10.546, -0.098, -0.152], [-0.21, 10.25, -0.152], [-0.21, -0.098, 10.263]], "fractional_positions": {"Ce": "0.9942 0.0015 0.0190; 0.2475 0.4916 0.2602; 0.5029 0.5010 0.5137; 0.4971 0.7590 0.7669", "Hf": "0.0074 0.0005 0.5156; 0.0007 0.2491 0.2772; 0.9955 0.2535 0.7682; 0.9960 0.5074 0.0199; 0.0052 0.5026 0.5157; 0.0023 0.7468 0.2731; 0.9982 0.7442 0.7641; 0.2456 0.9943 0.2609; 0.2367 0.9927 0.7677; 0.2519 0.2395 0.0011; 0.2592 0.2361 0.5100; 0.2393 0.4974 0.7616; 0.2535 0.7399 0.0100; 0.2566 0.7470 0.5122; 0.5080 0.0127 0.0069; 0.5070 0.0133 0.5109; 0.4946 0.2467 0.2552; 0.4972 0.2549 0.7696; 0.5069 0.5063 0.0110; 0.4966 0.7582 0.2637; 0.7351 0.0074 0.2544; 0.7480 0.9966 0.7519; 0.7589 0.2525 0.0064; 0.7602 0.2421 0.5058; 0.7347 0.5041 0.2592; 0.7458 0.4975 0.7582; 0.7574 0.7436 0.0056; 0.7587 0.7462 0.4997", "O": "0.1549 0.1307 0.1402; 0.1031 0.1216 0.3873; 0.1599 0.1223 0.6346; 0.1067 0.1261 0.8794; 0.0805 0.3803 0.1536; 0.1483 0.3712 0.4118; 0.0850 0.3893 0.6602; 0.1574 0.3769 0.9018; 0.1432 0.6300 0.1313; 0.1045 0.6267 0.3924; 0.1486 0.6315 0.6384; 0.0988 0.6190 0.8842; 0.0900 0.8827 0.1640; 0.1612 0.8803 0.4047; 0.0882 0.8824 0.6546; 0.1493 0.8683 0.8971; 0.3992 0.1060 0.1393; 0.3541 0.1151 0.3880; 0.4118 0.1350 0.6302; 0.3555 0.1232 0.8826; 0.3467 0.3513 0.1385; 0.3970 0.3580 0.3872; 0.3375 0.3710 0.6451; 0.4056 0.3721 0.8941; 0.4045 0.6199 0.1342; 0.3587 0.6330 0.3870; 0.3854 0.6254 0.6374; 0.3510 0.6186 0.8909; 0.3317 0.8504 0.1618; 0.4133 0.8707 0.4022; 0.3395 0.8803 0.6464; 0.3916 0.8775 0.9097; 0.6461 0.1427 0.1361; 0.6030 0.1294 0.3836; 0.6612 0.1294 0.6339; 0.6034 0.1367 0.8873; 0.5828 0.3934 0.1561; 0.6596 0.3770 0.3971; 0.5958 0.3819 0.6608; 0.6581 0.3870 0.9043; 0.6525 0.6371 0.1363; 0.6100 0.6344 0.3802; 0.6577 0.6314 0.6368; 0.6097 0.6278 0.8921; 0.5810 0.8950 0.1484; 0.6636 0.8805 0.3886; 0.5975 0.8920 0.6395; 0.6536 0.8887 0.8981; 0.8905 0.1436 0.1411; 0.8543 0.1110 0.3886; 0.9090 0.1206 0.6363; 0.8494 0.1230 0.8823; 0.8357 0.3922 0.1400; 0.9063 0.3587 0.4065; 0.8403 0.3618 0.6544; 0.9082 0.3622 0.9041; 0.9008 0.6417 0.1317; 0.8575 0.6126 0.3860; 0.9003 0.6163 0.6375; 0.8539 0.6121 0.8901; 0.8340 0.8834 0.1426; 0.9131 0.8557 0.4057; 0.8429 0.8670 0.6440; 0.8942 0.8559 0.8895"}}, "notes_on_the_results": {"doubts": ["In LDA the band with the layers changing roles settled on another way than in r²SCAN+rVV10, so its top (39.7 meV per formula unit) isn't counted as this route's barrier."]}, "run_times": ["tighter r²SCAN+rVV10 relaxations of the phases in our DFT code, 7 runs (96 atoms): 70 to 124 s each on 8 vCPUs (AMD EPYC 9755, Intel Xeon).", "one route's r²SCAN+rVV10 relaxations and elastic bands in our DFT code, with starts and steps from PET-MAD, 5 runs (96 atoms): 1,002 to 1,659 s each on 8 vCPUs (AMD EPYC 9755).", "a search for paths with PET-MAD, and its r²SCAN+rVV10 saddles in our DFT code, 2 runs (96 atoms): 1,229 to 2,485 s each on 16 vCPUs (AMD EPYC 9755, Intel Xeon 6975P-C).", "r²SCAN+rVV10 single points in our DFT code, with a search for lower electronic states and Bader charges (96 atoms): 2,772 s on 8 vCPUs (AMD EPYC 9755).", "the phases, bands and saddle relaxed again in r²SCAN, in our DFT code, with steps from PET-MAD (96 atoms): 2,974 s on 8 vCPUs (AMD EPYC 9755).", "tighter r²SCAN relaxations of the phases in our DFT code (96 atoms): 604 s on 8 vCPUs (AMD EPYC 9755).", "r²SCAN single points in our DFT code, with a search for lower electronic states (96 atoms): 1,780 s on 8 vCPUs (AMD EPYC 9755).", "the phases, bands and saddle relaxed again in PBEsol, in our DFT code, with steps from PET-MAD (96 atoms): 2,141 s on 8 vCPUs (AMD EPYC 9755).", "tighter PBEsol relaxations of the phases in our DFT code (96 atoms): 475 s on 8 vCPUs (AMD EPYC 9755).", "PBEsol single points in our DFT code, with a search for lower electronic states (96 atoms): 814 s on 8 vCPUs (AMD EPYC 9755).", "the phases, bands and saddle relaxed again in LDA, in our DFT code, with steps from PET-MAD (96 atoms): 3,962 s on 8 vCPUs (AMD EPYC 9755).", "tighter LDA relaxations of the phases in our DFT code (96 atoms): 411 s on 8 vCPUs (AMD EPYC 9755).", "LDA single points in our DFT code, with a search for lower electronic states (96 atoms): 885 s on 8 vCPUs (AMD EPYC 9755).", "HSE06 single points in our DFT code, with a search for lower electronic states, 2 runs (96 atoms): 128 to 138 s each on one H100.", "r²SCAN+rVV10 single points in our DFT code, with a search for lower electronic states and Berry phases (96 atoms): 3,829 s on 8 vCPUs (AMD EPYC 9755).", "r²SCAN single points in our DFT code, with a search for lower electronic states and Berry phases (96 atoms): 3,928 s on 8 vCPUs (AMD EPYC 9755).", "PBEsol single points in our DFT code, with a search for lower electronic states and Berry phases (96 atoms): 1,846 s on 8 vCPUs (AMD EPYC 9755).", "LDA single points in our DFT code, with a search for lower electronic states and Berry phases (96 atoms): 2,112 s on 8 vCPUs (AMD EPYC 9755).", "r²SCAN+rVV10 single points in our DFT code, with a search for lower electronic states (96 atoms): 273 s on 8 vCPUs (AMD EPYC 9755)."]}